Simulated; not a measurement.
{"formula": "LiCdMoF6", "space_group": "P-31c", "property": "relaxed structure and formation energy", "method": {"name": "r²SCAN+U (U = 2.7 eV on Mo)", "program": "dft", "known_error": "On oxides and halides with a U in our tests, it missed measured formation enthalpies by 0.03 eV per atom and volumes by 1% on average. Its competing phases and elements may have used any of our builds. Put on one zero, their energies agreed within 0.13 meV per atom in nine of ten, but about one magnetic run in fifty ended in another state."}, "notes": ["A learned potential took the relaxation's first steps, and DFT finished it. No distortion of lower symmetry was looked for, except any that an order of spins or orbitals brings, so the crystal may be unstable against one.", "The hull is built from a list of measured and predicted phases of these elements, in the same method. Most of those were relaxed by a learned potential and then loosely by DFT, which in a few left the potential's cell as it was.", "The energies of the metals with a U, and of O₂, F₂ and Cl₂, each have a shift that is fitted to measured formation enthalpies.", "In our tests on fluorides of Cr and Co, the method favoured the metal's higher valence by about 0.2 eV per metal atom, which bears on the energy above the hull.", "The formation energy is relative to bcc Li, hcp Cd, Mo's fitted energy and F₂'s fitted energy.", "Our list of phases has no other structure of this formula, so none was compared.", "The gap in r²SCAN+U may be too narrow, but a U on Mo or W can also open a gap in a crystal that is really a metal.", "r²SCAN+U can choose the wrong magnetic order, or give one to a crystal that really has none."], "caution": "Some of these results are doubtful; see the notes after them.", "values": {"formation_energy_eV_per_atom": -2.783, "energy_above_hull_meV_per_atom": 3, "band_gap_eV": 3.24, "gap_is_direct": true, "least_direct_gap_eV": 3.24, "density_g_per_cm3": 4.74, "volume_Å3_per_atom": 12.82, "magnetic_order": "ferromagnetic", "kind_of_order_is_decided_in_this_method": false, "net_moment_μB_per_formula_unit": 3.0, "dimensions_of_bonding": 3, "is_polar": false, "nearest_neighbours_Å": {"Li–F": 2.02, "Mo–F": 2.07, "Cd–F": 2.24}, "neighbours": {"Li": "6 F at 2.02 Å [LiF₆ octahedron, angles 85 to 94°]", "Cd": "6 F at 2.24 Å [CdF₆ octahedron]", "Mo": "6 F at 2.07 Å [MoF₆ octahedron, angles 82 to 95°]", "F": "1 Li at 2.02 Å, 1 Mo at 2.07 Å and 1 Cd at 2.24 Å"}, "shortest_distances_of_other_pairs_Å": {"Li–Mo": 3.05, "Li–Cd": 3.87, "Cd–Mo": 3.87}, "lowest_mixture_of_other_formulas": [{"formula": "MoF3", "space_group": "R-3c", "share_of_atoms": 0.444, "formation_energy_eV_per_atom": -2.795, "structure_is_from": "the Materials Project"}, {"formula": "CdF2", "space_group": "Fm-3m", "share_of_atoms": 0.333, "formation_energy_eV_per_atom": -2.509, "structure_is_from": "the Materials Project"}, {"formula": "LiF", "space_group": "Fm-3m", "share_of_atoms": 0.222, "formation_energy_eV_per_atom": -3.182, "structure_is_from": "the Materials Project"}], "energy_above_that_mixture_meV_per_atom": 3}, "structure": {"cell": {"a": 5.286, "c": 9.533}, "sites": [["Li", "2c", "1/3", "2/3", 0.25], ["Cd", "2b", 0, 0, 0], ["Mo", "2d", "2/3", "1/3", 0.25], ["F", "12i", 0.0063, 0.3492, 0.1356]], "relaxed_in": "r²SCAN+U (U = 2.7 eV on Mo)", "before_relaxation": {"source": "a calculated one from the Alexandria database", "space_group": "P-31c", "cell": {"a": 5.396, "c": 9.729}, "sites": [["Li", "2c", "1/3", "2/3", 0.25], ["Cd", "2b", 0, 0, 0], ["Mo", "2d", "2/3", "1/3", 0.25], ["F", "12i", 0.0043, 0.3477, 0.1354]]}}, "notes_on_the_results": {"notes": ["Another state ties with parallel spins, which are shown by convention.", "The lowest orders that were compared lie within 1 meV per magnetic atom of each other, so in this method the crystal would order only below about 10 K, if at all, unless other pairs of spins couple more strongly.", "Through its 6 F, Li shares edges with 3 Mo, and corners with 6 Cd. Through its 6 F, Cd shares corners with 6 Li and 6 Mo. Through its 6 F, Mo shares edges with 3 Li, and corners with 6 Cd.", "The magnetic order is undecided, since the lowest states are too close to rank with confidence.", "The gap depends on the order: in r²SCAN+U and on the same k-points, another state, with opposed spins and no net moment, has a gap that is 0.19 eV wider.", "Occupations of the d shells' natural orbitals, out of 1 for each spin, with U = 2.7 eV on Mo: Mo, majority 0.98 × 3, 0.23 × 2 and minority 0.20 × 2, 0.09 × 2, 0.08.", "The band gap is direct, at Γ. Both edges of the gap belong to the majority spin."]}, "run_times": {"relaxation_and_ground_state": ["The learned potential PET-MAD, first guess at the structure, which DFT may not use (18 atoms): 18 s on 4 vCPUs (AMD EPYC).", "r²SCAN+U single point, 4 runs (spin-polarised): from 12 s (18 atoms, 48 k-points) to 20 s (36 atoms, 16 k-points, light settings) on 4 vCPUs (Intel Xeon), summing to 61 s.", "r²SCAN+U single point, 6 runs (spin-polarised): from 9 s (36 atoms, 16 k-points, light settings) to 48 s (36 atoms, 96 k-points) on 16 vCPUs, summing to 99 s.", "r²SCAN+U relaxation (18 atoms, 48 k-points, spin-polarised, 6 steps): 7 s on 16 vCPUs (AMD EPYC).", "r²SCAN+U single point (18 atoms, 32 k-points, light settings): 13 s on 4 vCPUs (Intel Xeon).", "r²SCAN+U single point with band energies, 2 runs (18 atoms, 192 k-points, spin-polarised): 7 s (bands at 3 k-points) and 10 s (bands at 51 k-points) on 16 vCPUs (AMD EPYC).", "Together these used 39 vCPU-minutes."]}}